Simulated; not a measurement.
{"formula": "Ta3Ru5", "space_group": "Cmmm", "property": "electric field gradients and quadrupole couplings", "method": {"name": "r²SCAN", "program": "dft", "known_error": "In our tests on 74 crystals, 83 quadrupole couplings of various elements lay typically 10% from the measured ones, and within 25% four times in five, though small ones can be far off."}, "notes": ["The gradients are for atoms at rest. Vzz is the tensor's principal value of largest size. A coupling is the size of eQVzz/h, for the isotope's tabulated quadrupole moment Q (Stone, IAEA, INDC(NDS)-0833, 2021). A site's number counts its element's sites in the structure's order.", "Spin–orbit coupling is left out, which can move the gradients at and beside Ta. In our tests it moved some heavy elements' by next to nothing, and Bi's in Bi₂Se₃ by over half."], "caution": "Some of these results are doubtful; see the notes after them.", "values": {"sites": {"Ta1": {"Vzz_1e21_V_per_m2": -17.5, "asymmetry": 0.49, "isotope": "181Ta", "quadrupole_coupling_size_MHz": 1341, "highest_NQR_line_MHz": 280}, "Ta2": {"Vzz_1e21_V_per_m2": -2.29, "asymmetry": 0.64, "isotope": "181Ta", "quadrupole_coupling_size_MHz": 176, "highest_NQR_line_MHz": 36.0}, "Ru1": {"Vzz_1e21_V_per_m2": 3.69, "asymmetry": 0.01, "Vzz_axis": "along c", "isotope": "101Ru", "quadrupole_coupling_size_MHz": 41.0, "highest_NQR_line_MHz": 12.3}, "Ru2": {"Vzz_1e21_V_per_m2": 7.1, "asymmetry": 0.67, "Vzz_axis": "at 36° to its shortest bond (to Ta)", "isotope": "101Ru", "quadrupole_coupling_size_MHz": 79.0, "highest_NQR_line_MHz": 22.1}, "Ru3": {"Vzz_1e21_V_per_m2": -1.76, "asymmetry": 0.88, "Vzz_axis": "along c", "isotope": "101Ru", "quadrupole_coupling_size_MHz": 19.6, "highest_NQR_line_MHz": 5.28}}}, "structure": {"cell": {"a": 6.996, "b": 8.306, "c": 4.179}, "sites": [["Ta", "2a", 0, 0, 0], ["Ta", "4j", 0, 0.2877, 0.5], ["Ru", "2b", 0.5, 0, 0], ["Ru", "4e", 0.25, 0.25, 0], ["Ru", "4h", 0.217, 0, 0.5]], "relaxed_in": "r²SCAN", "starting_structure": "a calculated one from the Alexandria database"}, "ground_state": {"method": "r²SCAN", "program": "dft", "energy_above_hull_meV_per_atom": 39, "magnetic_order": "none"}, "notes_on_the_results": {"notes": ["By Löwdin's projections, Ru1's d orbitals hold 7.27 electrons, and dxy + dx²−y² − (dxz + dyz)/2 − dz² is +0.01, with z along the axis of Vzz; Ru2's d orbitals hold 7.34 electrons, and dxy + dx²−y² − (dxz + dyz)/2 − dz² is −0.02, with z along the axis of Vzz; Ru3's d orbitals hold 7.34 electrons, and dxy + dx²−y² − (dxz + dyz)/2 − dz² is −0.04, with z along the axis of Vzz. These counts move charge from anions to cations, so they compare only between sites with like neighbours, and to about 0.03 electron. A positive imbalance makes Vzz more positive, but uneven p orbitals, which aren't counted, often outweigh it.", "At Ta1 and Ta2, a coarser mesh of k-points may change the gradient by up to a quarter, or by 0.04 × 10²¹ V/m² where it is small.", "Where the asymmetry is near 1, Vzz's sign and axis say little.", "The remaining notes are on the crystal's structure and ground state.", "The crystal lies 39 meV per atom above another structure of this formula, one built by analogy with a form of Ta₂Ru₅Ge, in space group Pbam."]}, "run_times": {"this_property": ["r²SCAN single point with electric field gradients, 2 runs (8 atoms): 16 s (1,584 k-points) and 24 s (3,240 k-points) on 16 vCPUs (AMD EPYC).", "r²SCAN single point (8 atoms, 720 k-points): 28 s on 4 vCPUs (AMD EPYC).", "Together these used 13 vCPU-minutes."]}}